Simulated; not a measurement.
{"formula": "MgPt7Sn2P2", "space_group": "I4/mmm", "property": "electric field gradients and quadrupole couplings", "method": {"name": "r²SCAN", "program": "dft", "known_error": "In our tests on 74 crystals, 83 quadrupole couplings of various elements lay typically 10% from the measured ones, and within 25% four times in five, though small ones can be far off."}, "notes": ["The gradients are for atoms at rest. Vzz is the tensor's principal value of largest size. A coupling is the size of eQVzz/h, for the isotope's tabulated quadrupole moment Q (Stone, IAEA, INDC(NDS)-0833, 2021). A site's number counts its element's sites in the structure's order.", "Spin–orbit coupling is left out, which can move the gradients at and beside Pt and Sn. In our tests it moved some heavy elements' by next to nothing, and Bi's in Bi₂Se₃ by over half."], "caution": "Some of these results are doubtful; see the notes after them.", "structure": {"cell": {"a": 3.858, "c": 29.507}, "sites": [["Mg", "2a", 0, 0, 0], ["Pt", "2b", 0, 0, 0.5], ["Pt", "4e", 0, 0, 0.3065], ["Pt", "8g", 0, 0.5, 0.0708], ["Sn", "4e", 0, 0, 0.2121], ["P", "4e", 0, 0, 0.3846]], "relaxed_in": "r²SCAN", "starting_structure": "a calculated one from the Alexandria database"}, "values": {"sites": {"Mg": {"Vzz_1e21_V_per_m2": 0.11, "asymmetry": 0.0, "Vzz_axis": "along c", "isotope": "25Mg", "quadrupole_coupling_size_MHz": 0.523, "highest_NQR_line_MHz": 0.157}, "Pt1": {"Vzz_1e21_V_per_m2": null}, "Pt2": {"Vzz_1e21_V_per_m2": null}, "Pt3": {"Vzz_1e21_V_per_m2": null}, "Sn": {"Vzz_1e21_V_per_m2": -1.4, "asymmetry": 0.0}, "P": {"Vzz_1e21_V_per_m2": -2.43, "asymmetry": 0.0}}}, "ground_state": {"method": "r²SCAN", "program": "dft", "energy_above_hull_meV_per_atom": 60, "magnetic_order": "none"}, "notes_on_the_results": {"notes": ["In 10²¹ V/m², Vzz comes out as −19.4 (asymmetry 0.00) at Pt1, −26.9 (asymmetry 0.00) at Pt2 and +9.24 (asymmetry 0.51) at Pt3. That isn't given as a value, since it's what is left of large parts that cancel, on which our codes have disagreed.", "At Sn and P, a coarser mesh of k-points may change the gradient by up to a quarter, or by 0.04 × 10²¹ V/m² where it is small."]}, "run_times": {"this_property": ["r²SCAN single point with electric field gradients (12 atoms, 1,152 k-points): 16 s on 16 vCPUs (AMD EPYC).", "r²SCAN single point with electric field gradients (12 atoms, 400 k-points): 24 s on 4 vCPUs (AMD EPYC).", "Together these used 5.9 vCPU-minutes."]}}